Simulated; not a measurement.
{"material": "amorphous SiO₂/largely crystalline HfO₂ with an oxide layer of 75% Ca and 25% Sc", "family": "dipole layers between amorphous silica and largely crystalline hafnia", "design": {"dopant": "Ca", "codopant": "Sc", "share": 25}, "added_cations_1e14_per_cm2": {"Ca": 5.44, "Sc": 1.81}, "method": "Learned potentials made this structure. NEP89 quenched the two films, and PET-MAD relaxed them, and then, with every mass set to 25 u, melted the middle of the stack at 5000 K, held it at 3200 K for 4.5 ps, cooled it to 1400 K in 9 ps and then to 100 K, and relaxed it. r²SCAN at 500 eV (PAW, Γ point, dipole correction) then relaxed it for up to 12 steps, towards 0.12 eV/Å. Atoms tagged 0 stayed where the potentials put them, and those tagged 2 moved as one body. The undoped stacks' and crystalline oxides' values were calculated beforehand in the DFT code, with the same PAW files. A threshold shift is the vacuum step of a blank, which is the same stack with a layer of HfO₂, less this stack's.", "check_against_measurements": "This method missed its check: for six elements, differences between mean shifts were 0.32 V off, where 0.25 was allowed and predicting no change gives 0.44. That supports a large change's direction, and not its size. The other quantities are unchecked. No measured shift was compared for Ca. Measured with Sc alone, in other stacks: −0.05 V for a whole film of its oxide, with fixed charge taken out (Adachi et al., ECS Transactions 11(4), 157, 2007).", "limits": "There is no silicon channel, gate metal or fixed charge, and the layer was put at the interface by hand. The potentials have no explicit long-range electrostatics. PET-MAD's energies favour large dipoles more than r²SCAN's do, so it probably exaggerates differences between layers. The slab's free faces can set its gap. The melt's height is fixed by an assumed volume for each oxide, which the added thickness mostly repeats.", "note": "This is one small glass. Its step scatters from glass to glass by 0.6 to 1.2 V, depending on the layer, so only the mean of many is a prediction. A state's shares are as the DFT code divides it among the atoms, and another division would give other shares.", "zero_of_the_shifts": "The blank only adds HfO₂ to HfO₂, which should shift nothing, yet its vacuum step lies 0.26 ± 0.05 V from that of the stack with no layer, for an unknown cause. So the zero of these shifts is unsure by about that much, and those from the blank were mostly more negative than the measured ones.", "threshold_shift_of_all_cells_V": {"mean": -0.64, "standard_error": 0.078, "cells": 128, "mean_from_the_stack_with_no_layer": -0.376}, "r2SCAN": {"vacuum_step_hafnia_less_silica_eV": -1.457, "slab_gap_eV": 3.84, "highest_filled_state_shares": {"Si": 0.02, "O": 0.95, "Hf": 0.0, "Ca": 0.01, "Sc": 0.03}, "lowest_empty_state_shares": {"Si": 0.0, "O": 0.4, "Hf": 0.58, "Ca": 0.0, "Sc": 0.02}, "threshold_shift_V": -0.016, "largest_force_left_eV_per_angstrom": 0.117, "dopants": {"Ca": {"effective_coordination_number": 4.72, "oxygen_bond_angstrom": 2.354, "share_of_its_oxygens_on_Si": 0.44, "share_of_its_oxygens_on_Hf": 0.78}, "Sc": {"effective_coordination_number": 4.67, "oxygen_bond_angstrom": 2.04, "share_of_its_oxygens_on_Si": 0.4, "share_of_its_oxygens_on_Hf": 0.7}}, "Si_O_Si_bridges": 42, "oxygens_on_one_Si": 12, "O_O_bonds": 0}, "structure_from_the_learned_potentials": {"cell_angstrom": [10.5, 10.5, 28.0], "elements": "Si Si O O O O O Si O O Si O O O Si O O O Si O O Si Si O O O O Si O O O O Si O Si O Si O Si O O O O O Si O Si Si Si O O Si Si O O O O O O Si O O O O O Si O Si Si O Si O O O O Hf O Hf Hf Hf O O O O O O Hf Hf Hf O O O Hf Hf Hf O O O O O Hf O O O O Hf Hf O O Hf O Hf O O O Hf Hf O O O Hf Hf O O Hf O Hf Hf O Hf O Hf O O O O O O O O O O O O Ca O O Ca O O Ca Sc Ca Sc O O O Ca O O Ca", "tags": "00011101010000001100100100011011000111101101111110000000010110110001011022212212211211211212211211212222111122221212121212111122212211111111222211111111111111111", "positions_angstrom": [[7.484, 8.54, 5.971], [7.099, 0.85, 5.96], [1.597, 6.34, 5.629], [5.01, 1.762, 12.219], [5.312, 4.887, 12.0], [7.59, 8.215, 10.494], [4.735, 9.194, 8.638], [2.113, 0.046, 14.082], [6.748, 2.186, 5.093], [8.938, 9.957, 11.493], [2.865, 2.581, 6.096], [6.34, 3.605, 7.204], [8.898, 7.745, 6.018], [1.711, 3.65, 5.659], [1.023, 4.974, 6.27], [5.766, 0.5, 6.859], [3.994, 6.54, 10.559], [7.824, 4.363, 12.346], [5.43, 6.338, 5.735], [4.28, 2.982, 5.456], [7.676, 1.786, 12.7], [6.027, 9.98, 8.11], [9.657, 0.68, 7.79], [9.476, 2.658, 11.004], [5.428, 6.012, 7.35], [2.886, 7.628, 7.586], [1.308, 4.886, 7.872], [4.856, 5.134, 10.472], [1.358, 6.319, 10.172], [9.919, 5.189, 6.079], [6.897, 0.036, 9.399], [1.723, 1.381, 14.911], [6.574, 5.019, 7.987], [10.076, 2.051, 8.584], [5.82, 3.424, 5.663], [1.426, 3.168, 9.864], [6.249, 1.049, 12.947], [2.719, 3.1, 12.413], [2.552, 7.229, 10.82], [6.456, 7.503, 5.305], [3.335, 1.56, 10.243], [9.876, 4.697, 9.483], [7.07, 8.876, 7.519], [2.041, 7.694, 12.266], [6.516, 4.98, 13.085], [6.23, 5.057, 9.567], [8.72, 3.012, 12.399], [3.414, 1.798, 11.892], [8.184, 9.655, 10.038], [3.097, 2.569, 7.696], [2.08, 8.963, 5.5], [1.762, 10.338, 6.33], [2.645, 7.499, 5.981], [8.332, 1.097, 6.98], [2.472, 10.2, 7.774], [7.482, 9.965, 5.159], [10.321, 6.966, 8.029], [2.497, 8.668, 9.971], [4.007, 6.961, 5.292], [0.481, 5.772, 8.951], [2.617, 0.465, 12.541], [2.395, 1.121, 5.575], [9.401, 10.009, 8.923], [3.882, 4.07, 9.747], [0.201, 0.15, 6.659], [9.241, 6.435, 6.908], [7.943, 5.784, 7.599], [10.323, 3.141, 9.732], [3.154, 8.936, 8.508], [0.843, 9.562, 13.83], [2.922, 2.842, 9.316], [5.884, 4.93, 5.007], [5.618, 4.181, 20.976], [5.62, 7.681, 20.97], [8.145, 0.687, 21.171], [9.072, 8.109, 18.961], [8.142, 7.686, 21.168], [4.361, 0.681, 22.554], [4.422, 0.525, 18.782], [9.611, 4.183, 22.566], [2.891, 7.678, 21.161], [8.409, 5.503, 16.183], [7.587, 8.786, 14.666], [0.37, 0.694, 20.972], [0.234, 1.568, 17.227], [1.76, 5.993, 19.422], [4.362, 4.179, 22.559], [5.853, 2.72, 15.856], [2.588, 7.603, 18.499], [5.651, 2.433, 22.934], [4.314, 8.932, 18.554], [0.367, 4.181, 20.983], [9.611, 7.684, 22.555], [7.302, 7.081, 15.51], [7.747, 4.163, 18.154], [3.212, 2.427, 22.988], [7.338, 2.657, 19.352], [9.712, 4.522, 18.188], [0.403, 9.436, 22.917], [0.2, 6.706, 14.755], [1.779, 9.432, 21.449], [0.369, 7.68, 20.972], [2.895, 0.684, 21.163], [3.212, 9.429, 22.975], [7.09, 5.96, 19.256], [0.843, 0.566, 18.8], [4.424, 4.242, 19.069], [6.875, 6.54, 13.496], [8.461, 5.939, 22.987], [9.614, 0.685, 22.557], [5.622, 0.691, 20.974], [1.775, 2.431, 21.462], [7.795, 7.866, 17.454], [5.651, 9.432, 22.921], [2.773, 4.078, 17.9], [7.027, 5.934, 21.459], [10.346, 5.781, 16.455], [8.143, 4.184, 21.18], [0.871, 4.028, 15.987], [3.213, 5.934, 22.985], [5.926, 7.631, 18.536], [7.03, 9.436, 21.458], [1.437, 2.375, 19.454], [2.913, 5.986, 14.236], [1.954, 7.643, 14.447], [4.299, 2.36, 19.426], [4.36, 7.678, 22.549], [1.775, 5.928, 21.462], [8.464, 9.434, 22.986], [2.175, 2.456, 16.59], [0.402, 5.936, 22.933], [7.027, 2.435, 21.464], [10.446, 7.219, 17.886], [3.187, 9.486, 14.737], [7.034, 9.237, 19.37], [2.725, 0.802, 17.749], [4.28, 6.34, 18.695], [9.607, 9.951, 18.72], [9.856, 3.189, 13.508], [1.767, 9.318, 19.325], [8.463, 2.434, 22.993], [5.651, 5.932, 22.926], [0.403, 2.431, 22.936], [2.892, 4.18, 21.177], [3.959, 5.511, 16.092], [6.134, 4.223, 14.497], [6.028, 1.195, 14.573], [7.774, 0.762, 18.285], [7.78, 2.681, 16.673], [3.885, 2.996, 15.748], [1.45, 4.301, 13.612], [7.565, 8.602, 12.508], [9.666, 2.188, 15.414], [0.95, 4.223, 18.993], [5.69, 4.191, 17.498], [5.545, 7.338, 16.395], [6.19, 9.965, 12.677], [0.745, 9.686, 11.575], [2.368, 7.275, 16.577], [5.636, 0.831, 17.274], [5.385, 9.657, 15.307]]}, "structure_after_r2SCAN": {"cell_angstrom": [10.5, 10.5, 28.0], "elements": "Si Si O O O O O Si O O Si O O O Si O O O Si O O Si Si O O O O Si O O O O Si O Si O Si O Si O O O O O Si O Si Si Si O O Si Si O O O O O O Si O O O O O Si O Si Si O Si O O O O Hf O Hf Hf Hf O O O O O O Hf Hf Hf O O O Hf Hf Hf O O O O O Hf O O O O Hf Hf O O Hf O Hf O O O Hf Hf O O O Hf Hf O O Hf O Hf Hf O Hf O Hf O O O O O O O O O O O O Ca O O Ca O O Ca Sc Ca Sc O O O Ca O O Ca", "tags": "00011101010000001100100100011011000111101101111110000000010110110001011022212212211211211212211211212222111122221212121212111122212211111111222211111111111111111", "positions_angstrom": [[7.484, 8.54, 5.971], [7.099, 0.85, 5.96], [1.597, 6.34, 5.629], [5.239, 1.703, 12.03], [5.341, 4.888, 11.964], [7.658, 8.143, 10.356], [4.735, 9.194, 8.638], [2.34, -0.008, 13.934], [6.748, 2.186, 5.093], [8.998, 9.859, 11.426], [2.865, 2.581, 6.096], [6.34, 3.605, 7.204], [8.898, 7.745, 6.018], [1.711, 3.65, 5.659], [1.023, 4.974, 6.27], [5.766, 0.5, 6.859], [4.029, 6.539, 10.495], [7.856, 4.234, 12.161], [5.43, 6.338, 5.735], [4.28, 2.982, 5.456], [7.87, 1.679, 12.726], [6.027, 9.98, 8.11], [9.657, 0.68, 7.79], [9.579, 2.547, 10.982], [5.428, 6.012, 7.35], [2.886, 7.628, 7.586], [1.308, 4.886, 7.872], [4.883, 5.129, 10.439], [1.38, 6.306, 10.156], [9.919, 5.189, 6.079], [6.92, 0.018, 9.394], [1.97, 1.352, 14.719], [6.574, 5.019, 7.987], [10.076, 2.051, 8.584], [5.82, 3.424, 5.663], [1.482, 3.121, 9.874], [6.41, 0.947, 12.831], [2.941, 3.024, 12.319], [2.59, 7.209, 10.771], [6.456, 7.503, 5.305], [3.47, 1.53, 10.136], [9.918, 4.671, 9.522], [7.07, 8.876, 7.519], [2.119, 7.662, 12.22], [6.622, 4.921, 12.952], [6.264, 5.052, 9.563], [8.827, 2.956, 12.35], [3.625, 1.725, 11.777], [8.217, 9.61, 9.974], [3.097, 2.569, 7.696], [2.08, 8.963, 5.5], [1.762, 10.338, 6.33], [2.645, 7.499, 5.981], [8.332, 1.097, 6.98], [2.472, 10.2, 7.774], [7.482, 9.965, 5.159], [10.321, 6.966, 8.029], [2.49, 8.66, 9.957], [4.007, 6.961, 5.292], [0.482, 5.767, 8.948], [2.844, 0.379, 12.396], [2.395, 1.121, 5.575], [9.426, 9.988, 8.882], [3.904, 4.086, 9.703], [0.201, 0.15, 6.659], [9.241, 6.435, 6.908], [7.943, 5.784, 7.599], [10.384, 3.115, 9.727], [3.154, 8.936, 8.508], [1.029, 9.557, 13.745], [2.974, 2.832, 9.299], [5.884, 4.93, 5.007], [5.952, 4.074, 20.736], [5.955, 7.575, 20.729], [8.48, 0.581, 20.93], [9.385, 7.991, 18.745], [8.477, 7.579, 20.927], [4.696, 0.574, 22.313], [4.721, 0.441, 18.584], [9.946, 4.077, 22.325], [3.226, 7.572, 20.92], [8.626, 5.362, 15.989], [7.832, 8.691, 14.489], [0.705, 0.588, 20.732], [0.508, 1.452, 17.025], [2.082, 5.887, 19.193], [4.697, 4.073, 22.319], [6.118, 2.621, 15.697], [2.942, 7.506, 18.319], [5.986, 2.327, 22.693], [4.652, 8.843, 18.352], [0.701, 4.075, 20.742], [9.946, 7.578, 22.314], [7.571, 6.987, 15.334], [8.037, 4.046, 17.933], [3.546, 2.32, 22.748], [7.668, 2.524, 19.123], [9.987, 4.402, 17.989], [0.737, 9.329, 22.676], [0.416, 6.641, 14.6], [2.114, 9.325, 21.209], [0.704, 7.574, 20.732], [3.23, 0.578, 20.923], [3.547, 9.323, 22.734], [7.424, 5.855, 19.033], [1.158, 0.456, 18.569], [4.71, 4.138, 18.872], [7.063, 6.465, 13.322], [8.796, 5.833, 22.747], [9.949, 0.579, 22.317], [5.956, 0.585, 20.734], [2.11, 2.325, 21.222], [8.096, 7.753, 17.228], [5.985, 9.326, 22.681], [3.081, 3.992, 17.692], [7.362, 5.827, 21.218], [10.556, 5.641, 16.253], [8.477, 4.078, 20.939], [1.144, 3.94, 15.807], [3.547, 5.828, 22.745], [6.247, 7.527, 18.331], [7.364, 9.329, 21.217], [1.742, 2.279, 19.208], [3.126, 5.95, 14.069], [2.166, 7.59, 14.354], [4.563, 2.26, 19.264], [4.694, 7.572, 22.308], [2.109, 5.822, 21.221], [8.798, 9.328, 22.745], [2.456, 2.38, 16.409], [0.736, 5.83, 22.693], [7.362, 2.329, 21.224], [10.717, 7.072, 17.666], [3.402, 9.436, 14.595], [7.379, 9.125, 19.138], [3.034, 0.706, 17.525], [4.609, 6.234, 18.513], [9.942, 9.816, 18.49], [9.98, 3.266, 13.413], [2.103, 9.215, 19.098], [8.798, 2.327, 22.752], [5.985, 5.826, 22.685], [0.738, 2.324, 22.696], [3.226, 4.074, 20.936], [4.237, 5.406, 15.876], [6.309, 4.191, 14.382], [6.109, 1.082, 14.432], [8.116, 0.647, 18.04], [8.077, 2.562, 16.443], [4.162, 2.901, 15.59], [1.649, 4.288, 13.426], [7.651, 8.469, 12.376], [9.965, 2.025, 15.196], [1.249, 4.128, 18.753], [5.979, 4.066, 17.322], [5.815, 7.233, 16.203], [6.307, 9.864, 12.567], [0.798, 9.67, 11.52], [2.686, 7.234, 16.408], [5.941, 0.757, 17.099], [5.585, 9.543, 15.187]]}, "run_times": ["melt and quench of 2 cells with the learned potential PET-MAD, 64 runs (161 atoms): 2,062 to 7,058 s each on 4 vCPUs (AMD EPYC, Intel Xeon).", "r²SCAN relaxation, 128 runs (161 atoms): 92 to 856 s each on 16 vCPUs (AMD EPYC, Intel Xeon).", "HSE06 single point, 4 runs (161 atoms): 427 to 442 s each on 16 vCPUs (AMD EPYC)."]}